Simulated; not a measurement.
{"formula": "Lu2MoO6", "space_group": "C2/c", "property": "electric field gradients and quadrupole couplings", "method": {"name": "r²SCAN", "program": "dft", "known_error": "In our tests on 74 crystals, 83 quadrupole couplings of various elements lay typically 10% from the measured ones, and within 25% four times in five, though small ones can be far off."}, "notes": ["The gradients are for atoms at rest. Vzz is the tensor's principal value of largest size. A coupling is the size of eQVzz/h, for the isotope's tabulated quadrupole moment Q (Stone, IAEA, INDC(NDS)-0833, 2021). A site's number counts its element's sites in the structure's order.", "Spin–orbit coupling is left out, which can move the gradients at and beside Lu. In our tests it moved some heavy elements' by next to nothing, and Bi's in Bi₂Se₃ by over half.", "The remaining notes are on the crystal's structure and ground state.", "The gap in r²SCAN is typically 20 to 30% too narrow, by our tests."], "caution": "Some of these results are doubtful; see the notes after them.", "structure": {"cell": {"a": 16.21, "b": 10.865, "c": 5.258, "beta": 108.73}, "sites": [["Lu", "4e", 0, 0.1055, 0.25], ["Lu", "4e", 0, 0.638, 0.25], ["Lu", "8f", 0.1663, 0.1164, 0.8761], ["Mo", "8f", 0.1553, 0.3616, 0.4375], ["O", "8f", 0.0706, 0.2338, 0.58], ["O", "8f", 0.0795, 0.4705, 0.487], ["O", "8f", 0.0913, 0.0207, 0.0793], ["O", "8f", 0.1065, 0.2809, 0.1261], ["O", "8f", 0.2281, 0.2961, 0.7456], ["O", "8f", 0.2384, 0.4493, 0.3623]], "relaxed_in": "r²SCAN", "starting_structure": "a calculated one from the Materials Project"}, "values": {"sites": {"Lu1": {"Vzz_1e21_V_per_m2": -10.1, "asymmetry": 0.82, "isotope": "175Lu", "quadrupole_coupling_size_MHz": 851, "highest_NQR_line_MHz": 169}, "Lu2": {"Vzz_1e21_V_per_m2": 12.3, "asymmetry": 0.8, "isotope": "175Lu", "quadrupole_coupling_size_MHz": 1035, "highest_NQR_line_MHz": 207}, "Lu3": {"Vzz_1e21_V_per_m2": 18.3, "asymmetry": 0.72, "isotope": "175Lu", "quadrupole_coupling_size_MHz": 1543, "highest_NQR_line_MHz": 312}, "Mo": {"Vzz_1e21_V_per_m2": 9.21, "asymmetry": 0.93, "isotope": "95Mo", "quadrupole_coupling_size_MHz": 4.9, "highest_NQR_line_MHz": 1.31}, "O1": {"Vzz_1e21_V_per_m2": 3.21, "asymmetry": 0.61, "Vzz_axis": "at 67° to its shortest bond (to Lu)", "isotope": "17O", "quadrupole_coupling_size_MHz": 1.99, "highest_NQR_line_MHz": 0.561}, "O2": {"Vzz_1e21_V_per_m2": 3.46, "asymmetry": 0.7, "Vzz_axis": "towards a neighbouring Mo", "isotope": "17O", "quadrupole_coupling_size_MHz": 2.14, "highest_NQR_line_MHz": 0.595}, "O3": {"Vzz_1e21_V_per_m2": -1.68, "asymmetry": 0.8, "Vzz_axis": "at 48° to its shortest bond (to Lu)", "isotope": "17O", "quadrupole_coupling_size_MHz": 1.04, "highest_NQR_line_MHz": 0.283}, "O4": {"Vzz_1e21_V_per_m2": 3.74, "asymmetry": 0.13, "Vzz_axis": "at 15° to its shortest bond (to Mo)", "isotope": "17O", "quadrupole_coupling_size_MHz": 2.32, "highest_NQR_line_MHz": 0.693}, "O5": {"Vzz_1e21_V_per_m2": 4.42, "asymmetry": 0.63, "Vzz_axis": "at 15° to its shortest bond (to Mo)", "isotope": "17O", "quadrupole_coupling_size_MHz": 2.74, "highest_NQR_line_MHz": 0.77}, "O6": {"Vzz_1e21_V_per_m2": -1.75, "asymmetry": 0.32, "Vzz_axis": "at 88° to its shortest bond (to Mo)", "isotope": "17O", "quadrupole_coupling_size_MHz": 1.08, "highest_NQR_line_MHz": 0.319}}}, "ground_state": {"method": "r²SCAN", "program": "dft", "energy_above_hull_meV_per_atom": 0, "magnetic_order": "none"}, "notes_on_the_results": {"notes": ["By Löwdin's projections, O2's p orbital along the axis of Vzz holds 1.53 electrons, and the two across it 1.65 each on average; O4's p orbital along the axis of Vzz holds 1.53 electrons, and the two across it 1.65 each on average; O5's p orbital along the axis of Vzz holds 1.53 electrons, and the two across it 1.67 each on average. These counts move charge from anions to cations, so they compare only between sites with like neighbours, and to about 0.03 electron. In our tests an imbalance of under 0.2 electron followed the gradient poorly.", "Where the asymmetry is near 1, Vzz's sign and axis say little.", "The remaining notes are on the crystal's structure and ground state.", "Learned potentials relaxed some other structures of this formula and put them higher, and DFT didn't calculate them, so one may still be lower."]}, "run_times": {"this_property": ["r²SCAN single point with electric field gradients (36 atoms, 105 k-points): 28 s on 16 vCPUs (AMD EPYC).", "r²SCAN single point (36 atoms, 105 k-points): 37 s on 16 vCPUs (AMD EPYC).", "Together these used 17 vCPU-minutes."]}}